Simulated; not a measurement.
{"formula": "La12Co6In", "space_group": "Im-3", "property": "Bader charges", "method": {"name": "r²SCAN, with Bader's analysis of the density", "program": "our DFT code", "known_error": "In our tests on over 100 crystals, our DFT code's and VASP's mean charges of an element differed by 0.01 e in the median, and by about 0.3 e at most, in perchlorates, where our DFT code's match a calculation with all the electrons."}, "notes": ["A Bader charge is not an oxidation state: in a salt it's usually smaller, and in an alloy it also counts how the atoms share the space.", "Our own script averages the atoms' charges, and gives any maximum of the density on a bond between two like atoms of a non-metal or metalloid to those atoms.", "Electrons between the atoms, as in an electride, count as an atom's unless the density has a maximum there.", "The remaining notes are on the crystal's structure and ground state.", "r²SCAN puts the magnetic metals Cr, Fe and Co too low in energy beside many of their compounds, so one that has been made can seem unstable, most of all where that element is among its competing phases.", "r²SCAN can give a metal moments that are too large, or that the real one lacks, and can choose the wrong order."], "caution": "The crystal's structure or ground state is in some doubt; see the notes after the results.", "values": {"mean_charges_e": {"La": 0.86, "Co": -1.33, "In": -1.75}, "mean_basin_volumes_Å3": {"La": 28.4, "Co": 22.6, "In": 46.3}, "electrons_outside_the_atoms_per_formula_unit": 0.61}, "structure": {"cell": {"a": 10.198}, "sites": [["La", "24g", 0, 0.1913, 0.31], ["Co", "12e", 0.1106, 0, 0.5], ["In", "2a", 0, 0, 0]], "relaxed_in": "r²SCAN", "starting_structure": "a calculated one from the Materials Project"}, "ground_state": {"method": "r²SCAN", "program": "our DFT code", "energy_above_hull_meV_per_atom": 54, "magnetic_order": "ferrimagnetic", "kind_of_order_is_decided_in_this_method": false}, "notes_on_the_results": {"notes": ["The density has maxima away from the nuclei, whose 0.61 electrons per formula unit belong to no atom.", "The remaining notes are on the crystal's structure and ground state.", "The magnetic order is undecided, since the lowest states are too close to rank with confidence.", "A non-collinear magnetic order, of which none was calculated, is likely to be lower."]}, "run_times": {"this_property": ["Our DFT code, r²SCAN single point with Bader charges (19 atoms, 6×6×6 k-mesh, spin-polarised): 85 s on 16 vCPUs (AMD EPYC)."]}}